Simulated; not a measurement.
{"material": "amorphous SiO₂/largely crystalline HfO₂ with an oxide layer of 75% Ba and 25% Dy", "family": "dipole layers between amorphous silica and largely crystalline hafnia", "design": {"dopant": "Ba", "codopant": "Dy", "share": 25}, "added_cations_1e14_per_cm2": {"Ba": 5.44, "Dy": 1.81}, "method": "Learned potentials made this structure. NEP89 quenched the two films, and PET-MAD relaxed them, and then, with every mass set to 25 u, melted the middle of the stack at 5000 K, held it at 3200 K for 4.5 ps, cooled it to 1400 K in 9 ps and then to 100 K, and relaxed it. r²SCAN in our DFT code at 500 eV (PAW, Γ point, dipole correction) then relaxed it for up to 12 steps, towards 0.12 eV/Å. Atoms tagged 0 stayed where the potentials put them, and those tagged 2 moved as one body. The undoped stacks' and crystalline oxides' values were calculated beforehand in our DFT code, with the same PAW files. A threshold shift is the vacuum step of a blank, which is the same stack with a layer of HfO₂, less this stack's. The learned potential is poor for open 4f shells, so it melted Y in place of Dy, and only the DFT relaxation tells the two apart. There Dy is trivalent, with its 4f electrons held in the core, so their levels are left out of the gap.", "check_against_measurements": "This method missed its check: for six elements, differences between mean shifts were 0.32 V off, where 0.25 was allowed and predicting no change gives 0.44. That supports a large change's direction, and not its size. The other quantities are unchecked. No measured shift was compared for Ba. Measured with Dy alone, in other stacks: about −0.25 V from a 1 nm cap, of which an unknown share reached the interface (Van Elshocht et al., Journal of Vacuum Science and Technology B 27, 209, 2009).", "limits": "There is no silicon channel, gate metal or fixed charge, and the layer was put at the interface by hand. The potentials have no explicit long-range electrostatics. PET-MAD's energies favour large dipoles more than r²SCAN's do, so it probably exaggerates differences between layers. The slab's free faces can set its gap. The melt's height is fixed by an assumed volume for each oxide, which the added thickness mostly repeats.", "note": "This is one small glass. Its step scatters from glass to glass by 0.6 to 1.2 V, depending on the layer, so only the mean of many is a prediction. A state's shares are as our DFT code divides it among the atoms, and another division would give other shares.", "caution": "Some of these results are doubtful; see the notes after them.", "zero_of_the_shifts": "The blank only adds HfO₂ to HfO₂, which should shift nothing, yet its vacuum step lies 0.26 ± 0.05 V from that of the stack with no layer, for an unknown cause. So the zero of these shifts is unsure by about that much, and those from the blank were mostly more negative than the measured ones.", "threshold_shift_of_all_cells_V": {"mean": -1.202, "standard_error": 0.08, "cells": 128, "mean_from_the_stack_with_no_layer": -0.937}, "r2SCAN": {"vacuum_step_hafnia_less_silica_eV": 0.526, "slab_gap_eV": 3.289, "highest_filled_state_shares": {"O": 0.95, "Si": 0.01, "Hf": 0.03, "Ba": 0.01, "Dy": 0.0}, "lowest_empty_state_shares": {"O": 0.58, "Si": 0.13, "Hf": 0.0, "Ba": 0.29, "Dy": 0.0}, "threshold_shift_V": -2.38, "largest_force_left_eV_per_angstrom": 0.276, "dopants": {"Ba": {"effective_coordination_number": 5.08, "oxygen_bond_angstrom": 2.715, "share_of_its_oxygens_on_Si": 0.54, "share_of_its_oxygens_on_Hf": 0.54}, "Dy": {"effective_coordination_number": 5.75, "oxygen_bond_angstrom": 2.262, "share_of_its_oxygens_on_Si": 0.7, "share_of_its_oxygens_on_Hf": 0.6}}, "Si_O_Si_bridges": 41, "oxygens_on_one_Si": 14, "O_O_bonds": 0}, "structure_from_the_learned_potentials": {"cell_angstrom": [10.5, 10.5, 30.0], "elements": "O O O O O O O O O O Si O O Si O Si O Si Si Si O O Si O Si Si O O O O O O O O O Si Si Si Si O O O O Si Si Si Si O O O O O O Si O Si Si Si O Si Si O O O Si O O O O O O O Hf O O Hf O O O Hf Hf O Hf O Hf Hf Hf Hf O Hf O O Hf O O O Hf Hf Hf O O O O O O O O O O O O Hf Hf O Hf Hf O O O Hf O O Hf O O O O O Hf O O O O O O Hf O O Hf O O O O Hf O Ba Ba O Ba Ba Ba O Ba O Dy O O Dy O O O", "tags": "00000010100110011001011100111000000101111111001101010010101110101011111111121122221111221121212211222221111222121122121111112121212212212211222211111111111111111", "positions_angstrom": [[5.554, 1.892, 6.42], [6.562, 4.452, 5.912], [10.26, 9.547, 7.857], [0.335, 1.472, 8.976], [4.855, 10.169, 7.784], [3.696, 0.195, 5.444], [6.169, 5.483, 10.317], [0.95, 10.071, 5.53], [2.143, 3.3, 11.962], [6.982, 8.707, 7.885], [5.445, 3.518, 6.714], [3.926, 7.544, 13.076], [4.677, 1.717, 14.644], [2.313, 3.588, 6.348], [0.058, 5.784, 8.123], [3.487, 7.143, 9.648], [3.589, 1.263, 12.373], [0.138, 5.9, 6.508], [1.889, 1.726, 8.58], [5.074, 6.597, 13.713], [4.656, 7.613, 8.689], [2.966, 8.396, 10.5], [3.343, 1.013, 14.029], [8.036, 3.777, 9.813], [2.177, 0.62, 5.904], [10.296, 10.442, 9.186], [6.664, 3.654, 14.985], [5.39, 2.684, 16.914], [8.858, 10.391, 9.9], [8.821, 9.131, 5.827], [3.919, 3.954, 6.256], [5.776, 3.847, 8.304], [0.394, 7.495, 6.158], [2.238, 0.575, 7.512], [6.264, 9.827, 5.644], [4.885, 4.953, 11.229], [7.304, 8.705, 6.272], [6.011, 2.197, 15.468], [0.926, 6.208, 9.387], [9.936, 6.406, 14.902], [7.136, 1.043, 15.403], [4.589, 3.364, 10.994], [5.15, 5.228, 12.776], [1.459, 8.631, 11.027], [7.601, 5.665, 6.354], [6.919, 4.729, 9.108], [2.798, 8.512, 13.762], [7.691, 2.695, 12.188], [7.612, 5.646, 7.976], [1.068, 4.902, 10.274], [9.173, 5.46, 5.907], [1.932, 1.37, 14.682], [2.057, 3.175, 7.895], [10.387, 9.056, 6.314], [0.888, 9.936, 10.314], [5.102, 0.3, 6.3], [8.522, 3.833, 11.435], [5.566, 8.991, 8.65], [1.562, 8.729, 12.637], [3.274, 2.391, 11.299], [0.9, 4.276, 11.735], [7.103, 7.134, 5.817], [3.728, 5.891, 10.636], [1.957, 2.213, 5.481], [0.498, 5.215, 14.498], [1.336, 4.87, 5.998], [4.065, 9.614, 20.127], [0.458, 7.416, 10.421], [8.415, 5.352, 11.961], [2.3, 6.66, 8.674], [2.888, 1.726, 9.865], [5.959, 9.367, 10.143], [4.956, 2.847, 18.972], [1.269, 1.81, 20.992], [8.033, 7.042, 20.939], [1.296, 7.212, 23.024], [6.43, 9.454, 19.006], [1.794, 5.069, 15.424], [8.296, 5.846, 24.5], [10.046, 4.547, 24.129], [4.798, 1.963, 23.027], [4.798, 5.843, 24.496], [10.248, 5.617, 20.424], [8.318, 1.804, 20.888], [10.182, 0.706, 20.338], [4.722, 8.11, 19.084], [6.544, 9.796, 24.126], [6.549, 4.55, 24.127], [6.61, 4.264, 18.734], [6.724, 0.456, 20.383], [6.544, 8.323, 22.734], [8.457, 4.495, 20.518], [1.295, 1.961, 23.028], [9.688, 6.89, 19.05], [1.295, 8.652, 24.549], [8.294, 0.594, 24.503], [2.918, 6.523, 16.664], [8.11, 8.203, 19.233], [10.044, 9.797, 24.127], [3.047, 3.072, 22.743], [10.046, 3.073, 22.741], [8.293, 8.652, 24.546], [4.799, 3.403, 24.553], [4.286, 8.171, 17.117], [8.609, 9.835, 20.282], [3.229, 1.836, 18.745], [4.849, 6.917, 20.875], [4.792, 0.594, 24.499], [10.046, 8.323, 22.737], [3.046, 8.324, 22.737], [0.994, 6.867, 17.168], [8.295, 7.211, 23.022], [2.933, 5.669, 20.377], [8.788, 8.385, 17.288], [4.795, 7.211, 23.022], [3.047, 4.547, 24.129], [2.239, 7.931, 15.129], [1.297, 5.842, 24.497], [3.051, 6.94, 18.883], [6.506, 5.58, 20.4], [6.475, 6.885, 18.81], [1.337, 4.559, 19.825], [9.514, 6.402, 17.026], [1.292, 6.85, 21.006], [8.297, 3.404, 24.554], [9.864, 1.778, 18.686], [10.043, 5.794, 22.541], [6.745, 1.76, 18.908], [8.296, 1.96, 23.029], [4.628, 4.397, 20.301], [1.295, 3.401, 24.556], [3.038, 0.545, 22.542], [9.434, 4.481, 17.867], [3.046, 5.796, 22.543], [10.042, 0.545, 22.544], [2.89, 0.656, 20.33], [4.796, 8.651, 24.55], [6.543, 0.545, 22.543], [8.38, 3.15, 19.041], [4.92, 1.638, 20.782], [1.293, 0.592, 24.501], [6.548, 5.795, 22.539], [6.549, 3.074, 22.74], [3.044, 9.798, 24.127], [3.609, 9.888, 14.08], [1.464, 3.251, 17.341], [6.5, 8.968, 15.934], [10.081, 3.33, 11.628], [6.704, 1.298, 10.219], [9.382, 1.665, 13.984], [1.076, 9.381, 17.142], [3.755, 4.836, 17.51], [7.866, 7.895, 11.148], [7.625, 6.104, 16.178], [5.837, 4.939, 16.717], [4.681, 6.21, 15.23], [9.932, 3.952, 14.578], [7.994, 5.277, 14.213], [0.891, 5.376, 12.897], [1.234, 10.155, 19.586], [6.585, 7.209, 13.597]]}, "structure_after_r2SCAN": {"cell_angstrom": [10.5, 10.5, 30.0], "elements": "O O O O O O O O O O Si O O Si O Si O Si Si Si O O Si O Si Si O O O O O O O O O Si Si Si Si O O O O Si Si Si Si O O O O O O Si O Si Si Si O Si Si O O O Si O O O O O O O Hf O O Hf O O O Hf Hf O Hf O Hf Hf Hf Hf O Hf O O Hf O O O Hf Hf Hf O O O O O O O O O O O O Hf Hf O Hf Hf O O O Hf O O Hf O O O O O Hf O O O O O O Hf O O Hf O O O O Hf O Ba Ba O Ba Ba Ba O Ba O Dy O O Dy O O O", "tags": "00000010100110011001011100111000000101111111001101010010101110101011111111121122221111221121212211222221111222121122121111112121212212212211222211111111111111111", "positions_angstrom": [[5.554, 1.892, 6.42], [6.562, 4.452, 5.912], [10.26, 9.547, 7.857], [0.335, 1.472, 8.976], [4.855, 10.169, 7.784], [3.696, 0.195, 5.444], [6.176, 5.512, 10.301], [0.95, 10.071, 5.53], [2.23, 3.335, 11.901], [6.982, 8.707, 7.885], [5.445, 3.518, 6.714], [3.899, 7.598, 13.024], [4.534, 1.844, 14.598], [2.313, 3.588, 6.348], [0.058, 5.784, 8.123], [3.469, 7.15, 9.619], [3.721, 1.246, 12.251], [0.138, 5.9, 6.508], [1.889, 1.726, 8.58], [5.032, 6.606, 13.622], [4.656, 7.613, 8.689], [2.961, 8.394, 10.483], [3.308, 1.052, 13.884], [8.021, 3.754, 9.806], [2.177, 0.62, 5.904], [10.296, 10.442, 9.186], [6.594, 3.736, 14.892], [5.336, 2.818, 16.829], [8.861, 10.38, 9.903], [8.821, 9.131, 5.827], [3.919, 3.954, 6.256], [5.776, 3.847, 8.304], [0.394, 7.495, 6.158], [2.238, 0.575, 7.512], [6.264, 9.827, 5.644], [4.872, 4.957, 11.169], [7.304, 8.705, 6.272], [5.92, 2.285, 15.382], [0.931, 6.222, 9.379], [9.916, 6.416, 14.856], [7.002, 1.097, 15.272], [4.642, 3.366, 10.896], [5.044, 5.218, 12.723], [1.462, 8.641, 11.018], [7.601, 5.665, 6.354], [6.919, 4.729, 9.108], [2.777, 8.55, 13.754], [7.786, 2.663, 12.202], [7.612, 5.646, 7.976], [1.086, 4.914, 10.249], [9.173, 5.46, 5.907], [1.798, 1.39, 14.258], [2.057, 3.175, 7.895], [10.387, 9.056, 6.314], [0.903, 9.944, 10.294], [5.102, 0.3, 6.3], [8.579, 3.797, 11.413], [5.566, 8.991, 8.65], [1.549, 8.76, 12.622], [3.331, 2.4, 11.233], [0.945, 4.271, 11.708], [7.103, 7.134, 5.817], [3.709, 5.866, 10.556], [1.957, 2.213, 5.481], [0.49, 5.229, 14.476], [1.336, 4.87, 5.998], [3.443, 9.903, 19.446], [0.459, 7.427, 10.407], [8.463, 5.322, 11.905], [2.281, 6.696, 8.634], [2.916, 1.712, 9.824], [5.951, 9.357, 10.143], [4.689, 3.218, 18.838], [1.088, 2.21, 20.948], [7.918, 7.407, 20.88], [1.098, 7.596, 22.993], [6.15, 9.741, 19.168], [1.828, 5.06, 15.333], [8.098, 6.23, 24.469], [9.848, 4.931, 24.098], [4.6, 2.346, 22.996], [4.6, 6.227, 24.465], [10.014, 6.059, 20.395], [8.098, 2.207, 20.885], [9.95, 1.111, 20.353], [4.565, 8.363, 18.976], [6.346, 10.179, 24.095], [6.351, 4.934, 24.096], [6.402, 4.595, 18.703], [6.547, 0.831, 20.372], [6.346, 8.707, 22.703], [8.223, 4.89, 20.534], [1.097, 2.345, 22.997], [9.641, 7.376, 18.974], [1.097, 9.036, 24.518], [8.096, 0.978, 24.473], [2.86, 6.508, 16.565], [7.933, 8.556, 19.165], [9.846, 10.181, 24.096], [2.849, 3.456, 22.712], [9.848, 3.457, 22.71], [8.095, 9.036, 24.515], [4.601, 3.787, 24.522], [4.225, 8.222, 17.015], [8.408, 10.234, 20.176], [2.954, 2.209, 18.728], [4.637, 7.313, 20.819], [4.594, 0.977, 24.468], [9.848, 8.706, 22.706], [2.848, 8.708, 22.706], [0.901, 6.707, 17.092], [8.097, 7.595, 22.991], [2.721, 5.992, 20.387], [8.497, 8.586, 17.177], [4.597, 7.595, 22.991], [2.849, 4.931, 24.098], [2.212, 7.939, 15.098], [1.099, 6.226, 24.466], [2.892, 7.105, 18.763], [6.314, 5.924, 20.368], [6.369, 7.193, 18.772], [1.094, 4.926, 19.879], [9.365, 6.667, 16.974], [1.11, 7.251, 20.952], [8.099, 3.788, 24.523], [9.629, 2.189, 18.695], [9.845, 6.178, 22.51], [6.527, 2.119, 18.915], [8.098, 2.344, 22.998], [4.428, 4.736, 20.279], [1.097, 3.784, 24.526], [2.84, 0.929, 22.512], [9.202, 4.867, 17.954], [2.848, 6.18, 22.512], [9.844, 0.928, 22.513], [2.677, 1.018, 20.315], [4.598, 9.035, 24.519], [6.345, 0.929, 22.512], [8.132, 3.498, 19.101], [4.661, 1.873, 20.73], [1.095, 0.976, 24.47], [6.35, 6.179, 22.508], [6.351, 3.458, 22.709], [2.846, 10.182, 24.096], [3.59, 9.934, 14.058], [1.099, 3.596, 17.536], [6.341, 9.033, 15.726], [10.146, 3.302, 11.576], [6.688, 1.27, 10.367], [9.667, 1.599, 13.956], [1.447, 9.219, 17.73], [3.747, 4.875, 17.521], [7.865, 7.827, 11.087], [7.558, 6.234, 16.027], [5.819, 5.045, 16.598], [4.628, 6.253, 15.142], [9.936, 3.956, 14.576], [8.008, 5.265, 14.152], [0.875, 5.369, 12.866], [0.914, 10.491, 19.719], [6.55, 7.174, 13.451]]}, "notes_on_the_results": {"known_limit": "Where our DFT code holds a lanthanide's 4f shell in the core, it uses pslibrary's PAW files with an added f projector. That projector was set by agreement with VASP, so a repeat in VASP isn't wholly independent. "}, "run_times": ["melt and quench of 2 cells with the learned potential PET-MAD, 64 runs (161 atoms): 2,192 to 5,043 s each on 4 vCPUs (AMD EPYC, Intel Xeon).", "r²SCAN relaxation in our DFT code, 128 runs (161 atoms): 113 to 1,314 s each on 16 vCPUs (AMD EPYC, Intel Xeon).", "HSE06 single point in our DFT code, 4 runs (161 atoms): 537 to 1,134 s each on 16 vCPUs (AMD EPYC, Intel Xeon)."]}